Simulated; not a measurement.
{"formula": "La3MgFe8", "space_group": "R3m", "property": "plasma frequency and Fermi velocity", "method": {"name": "r²SCAN", "program": "The DFT code and BoltzTraP2 26.3.1", "known_error": "In our tests on 28 metals, its plasma frequencies missed the measured ones by 13% in the median and were mostly too high, most of all in the magnets Fe and FeSn, at 1.7 and 2.6 times the measured."}, "notes": ["BoltzTraP2 interpolated the bands from 728 irreducible k-points. The sums over the Fermi surface are at 300 K, without spin–orbit coupling. The plasma frequency is Drude's, unscreened. All electrons are taken to have one mean free path λ, which isn't calculated. Correlations that make electrons heavier are left out.", "These are the figures of the magnetic order that is given, and can change much with that order.", "The remaining notes are on the crystal's structure and ground state.", "r²SCAN puts the magnetic metals Cr, Fe and Co too low in energy beside many of their compounds, so one that has been made can seem unstable, most of all where that element is among its competing phases.", "r²SCAN can give a metal moments that are too large, or that the real one lacks, and can choose the wrong order."], "values": {"plasma_frequency_eV": 2.1, "rms_fermi_velocity_1e5_m_per_s": 1.97, "resistivity_times_mean_free_path_1e-16_ohm_m2": 26.4, "lowest_plasma_frequency_eV": 1.82, "highest_plasma_frequency_eV": 2.23, "resistivity_times_mean_free_path_along_best_axis_1e-16_ohm_m2": 23.6, "resistivity_times_mean_free_path_along_worst_axis_1e-16_ohm_m2": 34.6, "spin_polarisation_of_current_percent": 27}, "structure": {"cell": {"a": 5.247, "c": 25.749}, "sites": [["La", "3a", 0, 0, 0], ["La", "3a", 0, 0, 0.1279], ["La", "3a", 0, 0, 0.5064], ["Mg", "3a", 0, 0, 0.6297], ["Fe", "3a", 0, 0, 0.316], ["Fe", "3a", 0, 0, 0.8158], ["Fe", "9b", 0.1686, 0.8314, 0.397], ["Fe", "9b", 0.1675, 0.8325, 0.9023]], "relaxed_in": "r²SCAN", "starting_structure": "a guess, made by putting other elements into a known structure and scaling its cell"}, "ground_state": {"method": "r²SCAN", "program": "dft", "energy_above_hull_meV_per_atom": 229, "magnetic_order": "ferromagnetic"}, "notes_on_the_results": {"notes": ["The plasma frequency is 2.23 eV in the ab plane and 1.82 along c, with a root mean square of 2.10.", "The resistivity times λ is 23.6 × 10⁻¹⁶ Ω m² in the ab plane and 34.6 along c, with a harmonic mean of 26.4.", "The mean plasma frequency is 1.67 eV for the majority spin and 1.27 eV for the minority spin, which add in squares. In these sums the two spins have 0.15 and 0.59 states per eV and atom, with root-mean-square velocities of 3.46 and 1.34 × 10⁵ m/s. With one relaxation time, the current's spin polarisation is 27%, in favour of the majority spin."]}, "run_times": {"this_property": ["r²SCAN single point with band energies, 8 runs (12 atoms, 512 k-points, spin-polarised): from 37 s (bands at 48 k-points) to 2.0 min (bands at 320 k-points) on 16 vCPUs, summing to 9.7 min.", "BoltzTraP2, band interpolation and Boltzmann transport, 4 runs (12 atoms): from 6 s (18 bands, 132 irreducible k-points) to 8 s (19 bands, 728 irreducible k-points) on 4 vCPUs (AMD EPYC), summing to 30 s.", "Together these used 2.6 vCPU-hours."]}}